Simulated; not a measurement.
{"material": "amorphous Si oxynitride with 48% N", "nominal_atomic_percent": {"N": 29.63, "O": 32.1, "Si": 38.27}, "how_its_cells_were_made": "The learned potential PET-MAD-S 1.6 cooled 6 melts of about 102 atoms (starting temperature 4000 to 4300 K) at 88 to 95 K/ps, with its pressure corrected to DFT's, to 45% of their starting temperature, and then to 300 K in a few ps. VASP, in r²SCAN+rVV10 without spin, then relaxed each glass's atoms and volume at 0 K. Springs kept the hot anions from pairing. So fast a quench leaves more disorder than a real glass has, and the composition may really crystallise or unmix.", "cell": "Number 1 of 6. One cell's values scatter about the glass's.", "atoms_in_the_cell": {"N": 30, "O": 33, "Si": 39}, "structure": {"method": "A learned potential's quench, last relaxed in r²SCAN+rVV10 by our DFT code.", "cubic_cell_side_angstrom": 10.578, "positions_angstrom": {"N": [[9.68, 6.23, 2.2], [3.72, 7.34, 3.86], [3.53, 2.69, 8.48], [0.67, 1.32, 4.79], [7.64, 5.57, 4.13], [5.69, 1.45, 9.75], [4.72, 9.83, 4.38], [7.74, 3.12, 5.68], [1.86, 9.31, 5.14], [8.04, 7.75, 8.29], [7.02, 9.6, 10.29], [4.95, 4.48, 9.96], [1.06, 7.55, 3.32], [1.32, 3.7, 6.61], [10.42, 1.24, 9.17], [3.44, 5.41, 7.72], [4.95, 1.65, 4.12], [7.37, 0.35, 4.79], [0.66, 6.85, 0.37], [1.8, 6.22, 5.64], [2.69, 3.24, 4.19], [9.84, 9.43, 9.59], [8.99, 3.35, 8.47], [8.02, 2.01, 0.41], [1.83, 5.34, 2.75], [9.23, 1.53, 3.15], [8.06, 0.68, 8.33], [2.44, 1.19, 6.44], [1.09, 10.18, 2.68], [1.23, 4.68, 9.19]], "O": [[9.03, 3.88, 2.39], [10.27, 0.96, 1.17], [4.69, 5.92, 1.72], [9.25, 5.52, 9.86], [6.31, 7.31, 6.22], [1.68, 7.3, 8.25], [5.17, 0.84, 6.75], [6.29, 3.29, 7.96], [1.7, 10.19, 0.09], [5.94, 0.47, 1.79], [0.98, 2.57, 2.42], [7.09, 2.84, 3.41], [4.26, 3.11, 6.18], [7.7, 5.32, 7.23], [3.11, 8.41, 1.51], [8.39, 7.6, 0.45], [8.86, 7.23, 5.84], [9.73, 9.4, 4.3], [10.23, 5.74, 7.26], [3.26, 3.62, 1.47], [5.28, 4.42, 4.32], [10.16, 3.31, 0.28], [5.63, 8.4, 1.88], [3.67, 8.0, 6.48], [3.21, 6.43, 10.14], [10.24, 4.85, 4.63], [5.98, 9.46, 7.96], [7.31, 8.31, 4.1], [10.57, 10.24, 6.91], [8.02, 9.7, 2.25], [5.42, 6.99, 8.74], [3.45, 0.39, 1.97], [5.68, 3.15, 1.39]], "Si": [[8.81, 1.92, 9.38], [0.77, 6.5, 2.05], [4.32, 3.15, 4.59], [8.8, 6.53, 7.31], [5.67, 0.47, 5.22], [0.32, 1.15, 3.07], [9.53, 6.48, 0.54], [3.54, 8.69, 4.97], [4.3, 7.47, 2.21], [0.18, 0.14, 10.43], [2.67, 6.81, 7.01], [7.46, 7.04, 5.05], [1.73, 2.48, 5.45], [0.51, 5.12, 6.0], [9.7, 10.55, 8.23], [8.06, 1.91, 4.35], [1.24, 0.11, 5.93], [4.63, 0.42, 3.03], [4.63, 4.39, 1.05], [9.17, 5.13, 3.37], [6.37, 7.87, 7.76], [8.37, 8.61, 9.77], [7.74, 3.69, 7.33], [10.15, 4.18, 9.5], [5.13, 3.0, 9.06], [2.14, 3.67, 2.64], [6.57, 0.07, 8.97], [4.35, 5.85, 9.11], [9.32, 2.47, 1.53], [0.7, 9.05, 3.87], [6.88, 4.08, 4.44], [6.37, 1.85, 0.72], [2.37, 4.02, 8.02], [1.65, 6.35, 9.63], [8.18, 9.65, 3.88], [2.21, 6.48, 4.01], [6.69, 9.51, 1.36], [2.32, 9.85, 1.55], [3.85, 1.8, 7.04]]}}, "density": {"method": "The volume that VASP's r²SCAN+rVV10 gave after the learned potential's quench.", "known_error": "It was 4% from the measured density (root mean square) in 45 oxide glasses and dense films.", "g_per_cm3": 2.87}, "thermal_conductivity": {"method": "Calculated by the harmonic theory of Allen and Feldman, in r²SCAN+rVV10 without spin, by our plane-wave PAW DFT code. That relaxed the cell's atoms again at its volume, to 0.003 eV/Å, and found its force constants by perturbation theory, at 500 eV and Γ. They were interpolated to 4×4×4 wavevectors, with the long-ranged forces of the Born charges. A mode's diffusivity sums its couplings to the others by the heat flux, and we gave that sum's delta function a Gaussian's standard deviation of 1.7 meV, which is four spacings of the lower half of the modes. The modes have Bose–Einstein statistics, and the structure is frozen at every temperature. Anharmonicity, the long free paths of sound waves, any electrons' heat and a film's interfaces are left out.", "known_error": "It usually reads low, and it failed its check on films. For about 55 bulk oxide glasses at room temperature, it gave a median 0.8 of the measured value, and 0.65 to 1.1 for eight in ten. About a quarter of those were measured as diffusivities, which we multiplied by our own heat capacities. For 19 oxide and nitride films the median was 0.8 too, but that range was 0.5 to 1.6, and it predicted the changes between one laboratory's films no better than assuming none. In–Zn and In–Ga–Zn oxides read 0.45 to 0.75, and no oxide of Hf or Zr could be checked. Other temperatures are nearly unchecked, and the cold values can be much lower still, as Si₃N₄'s was at 100 K.", "cautions": ["Some of these results are doubtful; see the notes after them."], "at_300_k_w_per_m_k": 1.19, "along_x_y_and_z_at_300_k_w_per_m_k": [1.17, 1.19, 1.22], "by_temperature_w_per_m_k": {"100 K": 0.454, "150 K": 0.717, "200 K": 0.92, "250 K": 1.07, "300 K": 1.19, "400 K": 1.36, "500 K": 1.46, "600 K": 1.52}, "notes_on_the_results": {"cautions": ["In this cell, halving or doubling the Gaussian changes the value at 100 K by 15%."]}}, "dielectric_response": {"method": "Perturbation theory in r²SCAN+rVV10 by our DFT code, on a shifted 2×2×2 mesh, with the ions' part from the harmonic modes at Γ. One soft mode can dominate that part in a cell.", "known_error": "These weren't themselves checked against measurements. In 356 oxide cells both constants were a median 2% above those of a method in VASP, whose static constant erred by about 25% against measured oxides. That one was 1.6 to 1.8 times too high for five of nine films with much La or Zr, and only 0.4 to 0.6 of the four highest measured constants, those of Nb₂O₅, SrTa₂O₆, LaLuO₃ and a bismuth borate.", "electronic_dielectric_constant": 3.16, "static_dielectric_constant": 6.42, "mean_born_charges_e": {"N": -2.18, "O": -1.89, "Si": 3.27}}, "run_times": ["r²SCAN+rVV10 relaxation, perturbation theory with a field and Allen–Feldman sums in our DFT code (102 atoms): 450 s on 16 vCPUs (AMD EPYC)."]}